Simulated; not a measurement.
{"fragment": "cyclo[CH2CH2CHCHCH]", "formula": "C5H7", "face": "ZrSi₂(021)", "about": "Part of a network of reactions for the thermal atomic layer deposition of ZrSi2 on itself. The slab was cut from the crystal at rev-vdW-DF2's lattice (a = 3.698, b = 14.789, c = 3.674 Å), and is 8.9 Å thick, with its lowest 56% of atoms held and Si outermost. In rev-vdW-DF2 it had the lowest surface energy, by only 2.8%, of 36 endings of 9 low-index faces that aren't polar, each in its smallest cell, at chemical potentials midway between those of the film's equilibria with its two neighbouring solids. In rev-vdW-DF2's tests of this slab with Cl, CO and an adatom, a finer k-mesh than the energies' moved an energy of adsorption by up to 0.02 eV (1.3%), a wider cell (where the site was the same) by 0.03 eV (2.3%), and more held layers by 0.10 eV (7.1%), where the percentages are of those energies' mean size. By rev-vdW-DF2's static energies this ending would take up more Si even at the film's Si-poor limit, so a lone fragment here binds to a face that would probably be partly covered.", "method": "Plane-wave PAW DFT. rev-vdW-DF2 made the structures and vibrations, from starts that learned potentials proposed, and r²SCAN+rVV10, optB88-vdW and RPBE are single points on those structures. optB88-vdW is close kin to rev-vdW-DF2, so their agreement shows little, and RPBE has no dispersion, so it binds large fragments too weakly. A star marks what is adsorbed. Each fragment is alone in its cell on a clean face, where a film that grows is crowded and rough. Energies are electronic, with no zero-point energy unless they say so. The slab is Zr18Si36, with its lowest 30 atoms held, in a cell of 0.92 nm² by 25 Å, with a dipole correction. Its k-mesh is 2×2 shifted for structures and 3×3 for energies, which are extrapolated from a Gaussian smearing of 0.2 eV. Each energy had a search for lower electronic states. rev-vdW-DF2's also tested for a magnet, and the other methods have spin only where it found one. Free molecules and solids were relaxed in rev-vdW-DF2 too, in cells and meshes of their own, and each method has one cutoff for them and the slab. Atoms count as bonded within 1.22 times the sum of their covalent radii plus 0.1 Å, and hollows of different stacking aren't told apart. Wavenumbers are with the slab held still, so by the reduced mass the stretch of a bond to one of its atoms is too low, by up to about half where that atom is much the lighter.", "search": "The learned potential PET-MAD relaxed 112 starts, which were made by docking it at random sites. It then tried 96 changes to the lowest. Another learned potential relaxed 144 more starts. DFT relaxed 5 of the proposed structures.", "known_errors": ["Against 9 binding energies of H, O and small molecules on Ru, Rh and Ir, derived from measurements, the mean absolute error was 0.33 eV (29% of the mean size) in rev-vdW-DF2, 0.49 (43%) in r²SCAN+rVV10, 0.33 (29%) in optB88-vdW and 0.29 (25%) in RPBE. In rev-vdW-DF2, all of them were too strong. RPBE's error is mostly that of NH₃ and two alkanes, which it binds too weakly or not at all. In rev-vdW-DF2, 7 differences between them of over 0.2 eV (0.61 on average) were 25% off, and 100% had the right sign. So rev-vdW-DF2 missed our pass mark (0.2 eV and 25%, with differences under 50% off and 85% right in sign). Trends between faces are barely tested. No measured case had a halogen, a precursor or a large ligand, or was on Mo or a compound.", "A random 75 early fragments were searched again, about three times as hard and from another seed. In rev-vdW-DF2 that found a state over 0.1 eV lower (3% of a mean formation energy) in 6 of them, by at most 0.8 eV. The larger ones among them had had about 50 to 65 starts on PET-MAD, where later ones have 112."], "first_starts_that_became_something_else_on_PET-MAD": {"cyclo[CCHCH2CH2CH]* + H*": 2}, "formation_energy_eV": {"reaction": "5 CH4(g) → cyclo[CH2CH2CHCHCH]* + 6.5 H2(g)", "rev-vdW-DF2": 4.09, "r²SCAN+rVV10": 4.64, "optB88-vdW": 4.07, "RPBE": 5.72, "range": "1.65 eV, 36% of their mean size (0.57 eV without RPBE)", "signs": "agree"}, "in_rev-vdW-DF2": {"bonded": "C to 1 Zr; C to 1 Si", "bonds_to_the_slab_Å": {"C1–Zr(s)": [2.84], "C11–Si(s)": [1.95]}, "own_bonds_Å": {"C1–C3": 1.36, "C3–C5": 1.51, "C5–C8": 1.55, "C1–C11": 1.5, "C8–C11": 1.55}, "bader_charge_e": -0.67, "bader_charges_e": {"C1": -0.15, "C3": -0.11, "C5": 0.03, "C8": 0.04, "C11": -0.58}, "work_function_eV": {"clean": 4.95, "with_it": 4.24}, "d_band_centre_of_the_bonded_atoms_when_clean_eV": 1.31, "largest_move_of_a_slab_atom_Å": 0.22, "poses_and_their_eV_above_it_on_the_structures_mesh": [["C to 1 Zr; C to 1 Si", 0.0], ["C to 1 Si and 1 Zr; H to 1 Zr", 0.09], ["C to 2 Zr; C to 1 Si and 1 Zr (×2)", 0.17], ["C to 1 Zr; C to 1 Si (×2)", 0.19]], "structure_Å": "C1 0.00 0.00 1.53; H2 -0.81 -0.70 1.33; C3 -0.15 1.27 1.99; H4 -1.11 1.74 2.20; C5 1.18 1.88 2.34; H6 1.45 2.70 1.64; H7 1.17 2.34 3.34; C8 2.17 0.70 2.24; H9 2.38 0.29 3.24; H10 3.14 1.01 1.81; C11 1.44 -0.39 1.41; H12 1.65 -1.41 1.77; Zr(s) -0.59 1.16 -1.00; Si(s) 1.79 -0.43 -0.51"}, "run_times": ["a search for a fragment's poses with the learned potential PET-MAD (66 atoms): 512 s on 16 vCPUs (Intel Xeon).", "relaxations with a learned potential, and not DFT (66 atoms): 23 s on one shared H100.", "rev-vdW-DF2 relaxation of a slab, 6 runs (54 to 66 atoms): 18 to 678 s each on 16 vCPUs (AMD EPYC, Intel Xeon).", "rev-vdW-DF2 single point on a slab, with a search for lower electronic states, 4 runs (54 to 66 atoms): 11 to 262 s each on 16 vCPUs (AMD EPYC, Intel Xeon).", "r²SCAN+rVV10 single point on a slab, with a search for lower electronic states, 2 runs (54 to 66 atoms): 105 to 116 s each on 16 vCPUs (Intel Xeon).", "optB88-vdW single point on a slab, with a search for lower electronic states, 2 runs (54 to 66 atoms): 50 to 87 s each on 16 vCPUs (Intel Xeon).", "RPBE single point on a slab, with a search for lower electronic states, 2 runs (54 to 66 atoms): 16 to 18 s each on 16 vCPUs (AMD EPYC).", "rev-vdW-DF2 force constants of an adsorbate by finite differences in the DFT code, 2 runs (66 atoms): 315 to 622 s each on 16 vCPUs (AMD EPYC, Intel Xeon)."]}